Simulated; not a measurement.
{"formula": "LaCo2C2", "space_group": "I4/mmm", "property": "plasma frequency and Fermi velocity", "method": {"name": "r²SCAN", "program": "The DFT code and BoltzTraP2 26.3.1", "known_error": "In our tests on 28 metals, its plasma frequencies missed the measured ones by 13% in the median and were mostly too high, most of all in the magnets Fe and FeSn, at 1.7 and 2.6 times the measured."}, "notes": ["BoltzTraP2 interpolated the bands from 278 irreducible k-points. The sums over the Fermi surface are at 300 K, without spin–orbit coupling. The plasma frequency is Drude's, unscreened. All electrons are taken to have one mean free path λ, which isn't calculated. Correlations that make electrons heavier are left out.", "The remaining notes are on the crystal's structure and ground state.", "r²SCAN puts the magnetic metals Cr, Fe and Co too low in energy beside many of their compounds, so one that has been made can seem unstable, most of all where that element is among its competing phases."], "values": {"plasma_frequency_eV": 4.34, "rms_fermi_velocity_1e5_m_per_s": 4.61, "resistivity_times_mean_free_path_1e-16_ohm_m2": 12.5, "lowest_plasma_frequency_eV": 3.48, "highest_plasma_frequency_eV": 4.72, "resistivity_times_mean_free_path_along_best_axis_1e-16_ohm_m2": 11.0, "resistivity_times_mean_free_path_along_worst_axis_1e-16_ohm_m2": 17.3}, "structure": {"cell": {"a": 3.35, "c": 10.776}, "sites": [["La", "2a", 0, 0, 0], ["Co", "4d", 0, 0.5, 0.25], ["C", "4e", 0, 0, 0.3404]], "relaxed_in": "r²SCAN", "starting_structure": "a calculated one from the Alexandria database"}, "ground_state": {"method": "r²SCAN", "program": "dft", "energy_above_hull_meV_per_atom": 111, "magnetic_order": "none"}, "notes_on_the_results": {"notes": ["The plasma frequency is 4.72 eV in the ab plane and 3.48 along c, with a root mean square of 4.34. On their own k-mesh, these sums have 0.41 states per eV and atom at the Fermi level.", "The resistivity times λ is 11.0 × 10⁻¹⁶ Ω m² in the ab plane and 17.3 along c, with a harmonic mean of 12.5."]}, "run_times": {"this_property": ["r²SCAN single point with band energies, 3 runs (5 atoms, 800 k-points): from 10 s (bands at 117 k-points) to 15 s (bands at 320 k-points) on 4 vCPUs (AMD EPYC), summing to 37 s.", "BoltzTraP2, band interpolation and Boltzmann transport, 2 runs (5 atoms, 5 bands): 4 s (117 irreducible k-points) and 4 s (278 irreducible k-points) on 4 vCPUs (Intel Xeon).", "Together these used 3.0 vCPU-minutes."]}}